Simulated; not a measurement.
{"formula": "SrAu2In3", "space_group": "C2/m", "property": "relaxed structure and formation energy", "method": {"name": "r²SCAN", "program": "our DFT code", "known_error": "On alloys and other crystals with few anions or none in our tests, it missed measured formation enthalpies by 0.05 eV per atom and volumes by 1.5% on average. Its competing phases and elements may have used any of our builds. Put on one zero, their energies agreed within 0.13 meV per atom in nine of ten, but about one magnetic run in fifty ended in another state."}, "notes": ["The values with spin–orbit coupling rest on a further run, with no atom moved. All the others leave it out. In our tests on six compounds, our DFT code and VASP differed by 0.01 eV per atom on average in the coupling's effect on the formation energy.", "The hull is built from a list of measured and predicted phases of these elements, in the same method. Most of those were relaxed by a learned potential and then loosely by DFT, which in a few left the potential's cell as it was.", "In our tests the cohesive energies of 22 transition metals missed by 0.4 eV per atom on average, and a compound carries its elements' errors in proportion.", "The states at the Fermi level are averaged over about 0.1 eV.", "A label such as Au1 counts that element's sites, in the structure's order.", "The formation energy is relative to fcc Sr (ferromagnetic in r²SCAN, unlike the real metal; the moments lower that metal by about 8 meV per Sr atom), fcc Au and tetragonal In."], "values": {"formation_energy_eV_per_atom": -0.521, "energy_above_hull_meV_per_atom": 48, "cohesive_energy_eV_per_atom": 3.16, "band_gap_eV": 0.0, "states_at_fermi_level_per_eV_per_atom": 0.38, "unenhanced_sommerfeld_coefficient_mJ_per_K2_per_mol_of_atoms": 0.9, "density_g_per_cm3": 9.11, "volume_Å3_per_atom": 25.09, "magnetic_order": "none", "formation_energy_with_spin_orbit_eV_per_atom": -0.533, "band_gap_with_spin_orbit_eV": 0.0, "states_at_fermi_level_with_spin_orbit_per_eV_per_atom": 0.39, "dimensions_of_bonding": 3, "is_polar": false, "nearest_neighbours_Å": {"Au–Au": 2.77, "Au–In": 2.79, "Sr–Au": 3.3}, "neighbours": {"Sr": "6 Au (2 at 3.30, 2 at 3.34 and 2 at 3.56 Å) and 8 In at 3.35 to 3.78 Å", "Au1": "7 In at 2.81 to 3.30 Å and 2 Sr at 3.56 Å", "Au2": "1 Au at 2.77 Å, 4 In (1 at 2.79, 2 at 2.80 and 1 at 2.82 Å) and 4 Sr (2 at 3.30 and 2 at 3.34 Å)", "In1": "4 Au (2 at 2.80, 1 at 2.98 and 1 at 3.30 Å), 5 In (1 at 2.88, 2 at 3.27 and 2 at 3.33 Å) and 2 Sr at 3.65 and 3.66 Å", "In2": "4 Au (1 at 2.82, 2 at 2.86 and 1 at 2.93 Å), 5 In (2 at 3.21, 2 at 3.33 and 1 at 3.36 Å) and 3 Sr (2 at 3.65 and 1 at 3.78 Å)", "In3": "3 Au (1 at 2.79 and 2 at 2.81 Å), 3 In (2 at 3.27 and 1 at 3.36 Å) and 3 Sr (1 at 3.35 and 2 at 3.61 Å)"}, "lowest_mixture_of_other_formulas": [{"formula": "Sr4Au9In13", "space_group": "P-6m2", "share_of_atoms": 0.788, "formation_energy_eV_per_atom": -0.555, "structure_is_from": "the Materials Project"}, {"formula": "Sr2Au3In4", "space_group": "P-62m", "share_of_atoms": 0.136, "formation_energy_eV_per_atom": -0.649, "structure_is_from": "the Materials Project"}, {"formula": "SrAuIn3", "space_group": "I4mm", "share_of_atoms": 0.076, "formation_energy_eV_per_atom": -0.565, "structure_is_from": "the Materials Project"}], "energy_above_that_mixture_meV_per_atom": 48}, "structure": {"cell": {"a": 16.835, "b": 4.502, "c": 8.966, "beta": 117.6}, "sites": [["Sr", "4i", 0.1345, 0, 0.1045], ["Au", "4i", 0.1871, 0, 0.6591], ["Au", "4i", 0.4929, 0, 0.8397], ["In", "4i", 0.0111, 0, 0.3499], ["In", "4i", 0.3258, 0, 0.5479], ["In", "4i", 0.3519, 0, 0.1982]], "relaxed_in": "r²SCAN", "before_relaxation": {"source": "a calculated one from the Alexandria database", "space_group": "C2/m", "cell": {"a": 17.276, "b": 4.555, "c": 8.992, "beta": 120.51}, "sites": [["Sr", "4i", 0.1307, 0, 0.1232], ["Au", "4i", 0.1943, 0, 0.6866], ["Au", "4i", 0.4982, 0, 0.8415], ["In", "4i", 0.0042, 0, 0.3458], ["In", "4i", 0.3287, 0, 0.5308], ["In", "4i", 0.3361, 0, 0.1525]]}}, "notes_on_the_results": {"notes": ["DFT reaches this structure both by itself and after a learned potential has taken the relaxation's first steps. No distortion of lower symmetry was looked for, except any that an order of spins or orbitals brings, so the crystal may be unstable against one.", "Another structure of this formula, one from Alexandria in space group C2/m too but with its atoms arranged differently, lies 26 meV per atom below the crystal. That structure has a formation energy of −0.547 eV per atom and 24.7 Å³ per atom, and is listed with 18 atoms in its primitive cell. On its own mesh of k-points, that structure's gap is zero in r²SCAN.", "No lower state came from starting with parallel spins."]}, "run_times": {"relaxation_and_ground_state": ["The learned potential PET-MAD, first guess at the structure, which DFT may not use (12 atoms): 10 s on 4 vCPUs (Intel Xeon).", "Our DFT code, r²SCAN single point, 3 runs (12 atoms): from 19 s (120 k-points, light settings) to 25 s (36 k-points, spin-polarised) on 4 vCPUs (Intel Xeon), summing to 69 s.", "Our DFT code, r²SCAN single point, 3 runs (12 atoms): from 10 s (324 k-points) to 14 s (120 k-points, spin-polarised, light settings) on 16 vCPUs, summing to 38 s.", "Our DFT code, r²SCAN relaxation, 4 runs (12 atoms): from 19 s (48 k-points, 6 steps) to 39 s (324 k-points, 5 steps) on 16 vCPUs (Intel Xeon), summing to 2.0 min.", "Our DFT code, r²SCAN single point with band energies (12 atoms, 144 k-points, bands at 214 k-points): 36 s on 16 vCPUs (Intel Xeon).", "Our DFT code, r²SCAN single point with density of states (12 atoms, 80 k-points, 640-point k-mesh for the density of states): 19 s on 16 vCPUs (Intel Xeon).", "Our DFT code, r²SCAN+SOC single point with density of states (12 atoms, 80 k-points, 640-point k-mesh for the density of states): 1.9 min on 16 vCPUs (Intel Xeon).", "Together these used 92 vCPU-minutes."]}}